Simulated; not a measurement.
{"formula": "LiAlSi2O6", "space_group": "C2/c", "property": "point defect", "of": {"defect": "B on Si's site"}, "method": {"name": "HSE06 supercell at one k-point, with the atoms held where r²SCAN left them after a search in PBEsol, and corrected for its size", "program": "VASP 6.6.1, with our DFT code for the band gap and the permittivities, and pydefect 0.10.1 for the correction"}, "notes": ["Charges from +3 to −1 were calculated, in a supercell of 80 atoms whose images lie 9.5 Å apart. There, at one mean-value k-point, away from Γ, VASP relaxed 18 defect structures with PBEsol, and then, with r²SCAN, the best at each charge that the defect held. A relaxation stops, often at its first step in the second functional, once it is predicted to gain under 4 meV more in the first or 8 meV in the second, and that gain is counted. One that runs out of steps may have up to 50 meV left. The size correction (after Kumagai and Oba) uses a static permittivity of 7.0 to 13.4 by axis.", "This B has no valence electron left to give once the defect's charge is −1, so at +1 the further holes are on the host's atoms. Only the nearest neighbours are listed, so longer bonds may be left out.", "The remaining notes are on the crystal's structure and ground state.", "The gap in r²SCAN is typically 20 to 30% too narrow, by our tests."], "caution": "Some of these results are doubtful; see the notes after them.", "values": {"host_band_gap_eV": 7.54, "stable_charges": [2, 1, 0, -1], "transition_levels": [{"charges": "+2/+1", "above_valence_band_eV": 0.56, "below_conduction_band_eV": 6.98}, {"charges": "+1/0", "above_valence_band_eV": 0.8, "below_conduction_band_eV": 6.74}, {"charges": "0/-1", "above_valence_band_eV": 1.63, "below_conduction_band_eV": 5.91}]}, "structure": {"cell": {"a": 9.495, "b": 8.388, "c": 5.221, "beta": 110.42}, "sites": [["Li", "4e", 0, 0.2284, 0.25], ["Al", "4e", 0, 0.5929, 0.25], ["Si", "8f", 0.2061, 0.0937, 0.7416], ["O", "8f", 0.1095, 0.4171, 0.1416], ["O", "8f", 0.1348, 0.2673, 0.6997], ["O", "8f", 0.1441, 0.0158, 0.4367]], "relaxed_in": "r²SCAN", "starting_structure": "a measured one from the Crystallography Open Database"}, "ground_state": {"method": "r²SCAN", "program": "our DFT code", "energy_above_hull_meV_per_atom": 7, "magnetic_order": "none"}, "notes_on_the_results": {"notes": ["VASP then ran HSE06 on five of the defect's structures and on the perfect cell, with the atoms held. Those are the states that were stable in r²SCAN or might become so, and the hybrid hasn't tested any other charge. The valence-band top is the perfect cell's highest level, moved by r²SCAN's step from its k-point to the true top, and the gap of 7.5 eV is HSE06's by our DFT code.", "As the Fermi level rises through the gap, the defect's charge goes from +2 to +1, then 0, then −1. (+2/+1) lies 0.56 eV above the valence-band top and 6.98 eV below the conduction-band bottom. (+1/0) lies 0.80 eV above the valence-band top and 6.74 eV below the conduction-band bottom. (0/−1) lies 1.63 eV above the valence-band top and 5.91 eV below the conduction-band bottom.", "Counting from the valence-band top, the study from r²SCAN's energies, in the same gap, has (+2/0) at 0.61 eV; (0/−1) at 1.77 eV.", "At a charge of −1, it has 4 O at 1.45 to 1.53 Å, where Si had 4 O at 1.59 to 1.64 Å. At a charge of 0, with one unpaired electron and 73% of the atoms' spin on one O, it has 4 O at 1.48 Å, where Si had 4 O at 1.59 to 1.64 Å. At a charge of +1, it has 3 O at 1.36 to 1.42 Å, where Si had 4 O at 1.59 to 1.64 Å (of which 1 O is now 2.02 Å away), and lies 0.4 Å off the site, and one O atom has moved 1.4 Å off its site, and two O have formed a bond of 1.50 Å. At a charge of +2, with one unpaired electron and 87% of the atoms' spin on two O, it has 3 O at 1.34 to 1.49 Å, where Si had 4 O at 1.59 to 1.64 Å (of which 1 O is now 2.06 Å away), and lies 0.4 Å off the site, and one O atom has moved 1.7 Å off its site, and two O have formed a bond of 1.36 Å.", "At a charge of +2, HSE06 leaves a force of 1.5 eV/Å, net of any in the perfect cell, on an atom, so that state might gain up to some tenths of an eV by relaxing.", "In the study in r²SCAN, the last hole at a charge of +2 and +1 is bound hardly more deeply, if at all, than one that traps itself in the perfect crystal, which gains 1.02 eV with its self-interaction avoided. So it may belong or pass to the host, and those charges may not be stable. HSE06 often makes so wide a gap too narrow, by a few tenths of an eV or, in the widest, by over 2 eV, so levels may lie further from one edge or both than is given, and one just inside the true gap may be missed."], "on_the_method": {"known_error": "Only two deep acceptors' levels were checked, which were 0.06 and 0.13 eV deeper than measured."}}, "run_times": {"this_property": ["Our DFT code, r²SCAN single point (20 atoms, 48 k-points): 7 s on 4 vCPUs (AMD EPYC).", "Our DFT code, HSE06 single point with band energies (20 atoms, 30 k-points, bands at 1 k-point): 32 s on 16 vCPUs (AMD EPYC).", "Our DFT code, r²SCAN single point with band energies (20 atoms, 96 k-points, bands at 4 k-points): 13 s on 4 vCPUs (AMD EPYC).", "Our DFT code, r²SCAN DFPT Γ-point phonons, permittivity and Born charges with their ground state (20 atoms, 48 k-points, further k-points of its own for the field's response): 26 s on 16 vCPUs (AMD EPYC).", "pydefect, finite-size charge corrections, 23 runs: 2 to 3 s each on 4 vCPUs, summing to 48 s.", "Its runs, timed or not, include those on the perfect crystal, and the semilocal search for the defect's structures."]}}